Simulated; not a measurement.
{"formula": "HfNi4B4", "space_group": "P4_2/nmc", "property": "optical response and colour of a metal", "method": {"name": "r²SCAN", "program": "dft", "known_error": "In our tests on 21 metals, its reflectance near 633 nm missed the measured one by 4 percentage points in the median, but by 19 to 28 in copper, TiN and AuAl₂, and in an earlier test by 38 in VN."}, "notes": ["The spectrum is that of independent particles, without local fields or spin–orbit coupling. The free electrons' damping isn't calculated, but taken as 0.1 eV. The transitions between bands are smeared by 0.1 eV, and their lifetimes, which would smooth peaks and dips, are left out.", "A reflectance is a flat surface's at normal incidence, and the colour is that of its mirror reflection in daylight. They and ε are means over polarisations. The film is free-standing and has that mean ε, and the sunlight is AM1.5G. The sphere is far smaller than the wavelength, and a value for a range is a mean over photon energy. The dip is the lowest clear local minimum from 390 to 750 nm, and its place is only rough.", "The lowest plasmon is taken as the first energy at which ε₁ rises through zero with an ε₂ under 2, or under 5 if that zero is sharp. The strongest peak of energy loss can lie far higher. Over 8 eV ε₁ often grazes zero, so the plasmon can be many eV wide, and another zero could have counted. Its energy hasn't been tested against measurement."], "values": {"unscreened_plasma_energy_of_free_electrons_eV": 4.11, "least_unscreened_plasma_energy_over_polarisations_eV": 3.73, "polarisation_of_plasmon_and_onset": "across c", "lowest_plasmon_eV": 20.95, "interband_onset_eV": null, "reflectance_percent": {"450 nm": 41, "550 nm": 58, "633 nm": 56, "650 nm": 55}, "permittivity_at_633_nm": {"ε1": 0.47, "ε2": 23}, "dip_in_reflectance": {"wavelength_nm": 720, "reflectance_percent": 50}, "interband_ε2": {"0.5 eV": 44, "0.75 eV": 35, "1 eV": 41, "1.25 eV": 28, "1.5 eV": 19, "2 eV": 23, "3 eV": 9.8, "5 eV": 9.7}, "colour_CIELAB": {"L*": 80, "a*": -4, "b*": 14, "C*": 15}, "sunlight_absorbed_by_an_opaque_piece_percent": 43, "daylight_through_a_10_nm_film_percent": 26, "width_of_hyperbolic_range_eV": 0.0, "absorption_of_a_small_sphere_in_water_um2_per_um3": {"400 to 700 nm": 19, "700 to 1350 nm": 5.9}, "mean_interband_ε2_from_800_to_2500_nm": 33}, "structure": {"origin_choice": 2, "cell": {"a": 4.942, "c": 6.857}, "sites": [["Hf", "2a", 0.75, 0.25, 0.75], ["Ni", "8g", 0.25, 0.4968, 0.616], ["B", "8g", 0.25, 0.0763, 0.9107]], "relaxed_in": "r²SCAN", "starting_structure": "a guess, made by putting other elements into a known structure and scaling its cell"}, "ground_state": {"method": "r²SCAN", "program": "dft", "energy_above_hull_meV_per_atom": 123, "magnetic_order": "none"}, "notes_on_the_results": {"notes": ["The free electrons' plasma energy is 4.11 eV (4.3 across c and 3.7 along c). The plasmon is given for light polarised across c, where the crystal conducts best. That polarisation's ε₁ first rises through zero at 1.62 eV, but with an ε₂ of 16 that is too damped to count as a plasmon. The lowest zero that is sharp, or has little loss, is the plasmon at 20.95 eV.", "For light polarised across c, the ε₂ of the transitions between bands is already over 1 at 0.3 eV, the lowest energy that is looked at, so no onset is given. A clear window, in which it stays under 1 just above the plasmon, is looked for only where the plasmon lies under 5 eV.", "At 633 nm, by axis, ε is 3.6 + 23i across c and −5.7 + 22i along c. Depending on the polarisation, it reflects 54% across c and 60% along c, a contrast of 6 points.", "The absorption of a small sphere of it in water has no strong, clear peak between 0.5 and 5 eV, but rises to 40 μm² per μm³ by 5 eV. The sphere's plasmon needs ε₁ near −3.5 and a small ε₂.", "From 1.62 eV to 2.04 eV, ε₁ is negative for one polarisation and positive for another, and that is the widest of several such stretches. But to count as hyperbolic it has to be larger in size than ε₂ in both, and no such range is 0.05 eV wide. Within that stretch it comes nearest at 1.91 eV, where ε is 4.9 + 22i across c and −4.7 + 22i along c."]}, "run_times": {"this_property": ["r²SCAN single point with independent-particle optics (18 atoms, 392 k-points, 196-point k-mesh for the optics, 221 bands, k·p interpolation between the k-points): 3.0 min on 4 vCPUs (Intel Xeon)."]}}